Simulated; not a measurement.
{"formula": "Ca2AlNbO6", "space_group": "P2_1/c", "property": "the electronic and static permittivities, Born charges and optical vibrations at Γ", "method": {"name": "the dielectric response, starting from the crystal as relaxed in HSEsol", "program": "our DFT code", "run_in": "HSEsol", "by_quantity": ["birefringence: HSEsol, of the electrons alone, at long wavelengths; in size", "refractive index: HSEsol, of the electrons alone, at long wavelengths"], "in_general": "Perturbation theory gives the electronic permittivity and, except in most magnets, the Born charges. Where it can't take the ground state's functional, another stands in. Harmonic vibrations give the ions' part. Against measurements, r²SCAN's electronic permittivity was typically 5% off (HSE06's 2%), at worst 31% high or 66% low, and the top frequency 3%. Across 120 crystals, r²SCAN's static permittivity was typically 4% off below 20, and 21% above. Our DFT code gives the electrons' response and force constants. A repeat uses VASP. Our own scripts take slopes where runs give only forces or Berry phases, impose symmetry and sum rules, find the modes, and apply Gonze and Lee's formulas.", "caveats": ["Our DFT code calculated the response to a field and the vibrations at Γ by perturbation theory in HSEsol, for the relaxed crystal. The force constants come from a coarser k-mesh than usual, and are corrected by the change that r²SCAN shows between the two. The field's k-mesh was a little too coarse. So the response is corrected by two thirds of the change that r²SCAN shows from that mesh to a converged one, since HSE06's electronic permittivity changed by about that share in our tests."]}, "structure": {"cell": {"a": 5.313, "b": 5.381, "c": 9.217, "beta": 125.07}, "sites": [["Ca", "4e", 0.241, 0.0372, 0.7489], ["Al", "2a", 0, 0, 0], ["Nb", "2d", 0.5, 0, 0.5], ["O", "4e", 0.1703, 0.2165, 0.4625], ["O", "4e", 0.2456, 0.7089, 0.4619], ["O", "4e", 0.3179, 0.0168, 0.2455]], "relaxed_in": "HSEsol", "starting_structure": "a calculated one from the Open Quantum Materials Database"}, "values": {"electronic_permittivity": 4.02, "static_permittivity": 22.5, "refractive_index": 2.005, "birefringence": 0.014, "lowest_optical_vibration_at_Γ_in_cm⁻¹": 127, "highest_vibration_at_Γ_without_the_longitudinal_shift_in_cm⁻¹": 861, "highest_vibration_at_Γ_with_the_longitudinal_shift_in_cm⁻¹": 861}, "notes_on_the_results": {"notes": ["Our DFT code calculated the response to a field and the vibrations at Γ by perturbation theory in HSEsol, for the relaxed crystal. The force constants come from a coarser k-mesh than usual, and are corrected by the change that r²SCAN shows between the two. The field's k-mesh was a little too coarse. So the response is corrected by two thirds of the change that r²SCAN shows from that mesh to a converged one, since HSE06's electronic permittivity changed by about that share in our tests. Uncorrected, its mean is 3.98.", "Electronic permittivity ε∞, with the ions held: 4.02 along b, and from 3.99 to 4.05 in the plane of a and c, with a mean of 4.02. Well below the gap and above the vibrations, the mean gives a refractive index of 2.005, and the birefringence is 0.014.", "Born charges in e, as means over directions: Ca +2.44, Al +3.88, Nb +6.26, O1 −2.50 (principal values −3.78, −1.86 and −1.85), O2 −2.51 (principal values −3.86, −1.86 and −1.81), O3 −2.50 (principal values −3.82, −1.93 and −1.76).", "Static permittivity, with the ions free and the cell held: 22.8 along b, and from 21.5 to 23.3 in the plane of a and c, with a mean of 22.5. Of the 18.5 that the ions add to the mean, 2.11 comes from the vibration at 306 cm⁻¹ (kinetic energy 48% O and 40% Nb), 1.97 from that at 181 cm⁻¹ (48% O and 40% Ca) and 1.89 from that at 320 cm⁻¹ (43% O and 39% Nb). The lowest vibration that adds 0.1 or more is at 132 cm⁻¹ (46% Nb and 46% Ca), and adds 0.17. The polar vibrations' mean frequency, weighted by what each adds and taken over inverse squares, is 253 cm⁻¹.", "Optical vibrations at Γ, without the longitudinal shift, run from 127 to 861 cm⁻¹, and number 57. The lowest one's kinetic energy is 46% Nb, 36% Ca and 16% O, and the highest one's 100% O. With the field that a long polar wave brings, the polar vibrations reach 825 cm⁻¹ at most, so the highest frequency is still the 861 of one that isn't polar."]}, "run_times": {"this_calculation": ["Our DFT code, HSEsol DFPT Γ-point phonons with their ground state (20 atoms, 24 k-points): 19 min on 16 vCPUs (AMD EPYC).", "Our DFT code, r²SCAN DFPT Γ-point phonons with their ground state, 2 runs (20 atoms): 4.1 min (24 k-points) and 5.9 min (48 k-points) on 16 vCPUs (Intel Xeon).", "Our DFT code, HSEsol single point (20 atoms, 12 k-points): 59 s on 16 vCPUs (Intel Xeon).", "Our DFT code, HSEsol DFPT permittivity and Born charges with their ground state (20 atoms, 12 k-points): 3.0 min on 16 vCPUs (Intel Xeon).", "Our DFT code, r²SCAN DFPT permittivity and Born charges with their ground state, 2 runs (20 atoms): 79 s (12 k-points) and 2.3 min (48 k-points, 288-point k-mesh for the field's response in a reduced basis) on 16 vCPUs.", "Together these used 9.8 vCPU-hours."]}}